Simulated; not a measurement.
{"formula": "NiZn3", "space_group": "P6_3/mmc", "property": "electric field gradients and quadrupole couplings", "method": {"name": "r²SCAN", "program": "our DFT code", "known_error": "In our tests on 74 crystals, 83 quadrupole couplings of various elements lay typically 10% from the measured ones, and within 25% four times in five, though small ones can be far off."}, "notes": ["The gradients are for atoms at rest. Vzz is the tensor's principal value of largest size. A coupling is the size of eQVzz/h, for the isotope's tabulated quadrupole moment Q (Stone, IAEA, INDC(NDS)-0833, 2021).", "The gradient at Ni is less sure than the known error says. In our repeats of gradients over 0.3 × 10²¹ V/m² that passed our other checks, our DFT code's and VASP's sizes differed by over a quarter at 17 of 48 sites of Ni and 12 of 44 of Ir, against 4% of all others."], "caution": "Some of these results are doubtful; see the notes after them.", "structure": {"cell": {"a": 5.243, "c": 4.224}, "sites": [["Ni", "2c", "1/3", "2/3", 0.25], ["Zn", "6h", 0.8295, 0.659, 0.25]], "relaxed_in": "r²SCAN", "starting_structure": "a calculated one from the Open Quantum Materials Database"}, "values": {"sites": {"Ni": {"Vzz_1e21_V_per_m2": -0.94, "asymmetry": 0.0, "isotope": "61Ni", "quadrupole_coupling_size_MHz": 3.7, "highest_NQR_line_MHz": 1.85}, "Zn": {"Vzz_1e21_V_per_m2": 1.32, "asymmetry": 0.44, "Vzz_axis": "at right angles to c", "isotope": "67Zn", "quadrupole_coupling_size_MHz": 3.88, "highest_NQR_line_MHz": 1.13}}}, "ground_state": {"method": "r²SCAN", "program": "our DFT code", "energy_above_hull_meV_per_atom": 34, "magnetic_order": "none"}, "notes_on_the_results": {"notes": ["At Ni, a coarser mesh of k-points may change the gradient by up to a quarter, or by 0.04 × 10²¹ V/m² where it is small."]}, "run_times": {"this_property": ["Our DFT code, r²SCAN single point with electric field gradients (8 atoms, 4,864 k-points): 15 s on 16 vCPUs (AMD EPYC).", "Our DFT code, r²SCAN single point with electric field gradients (8 atoms, 2,160 k-points): 27 s on 4 vCPUs (AMD EPYC).", "Together these used 5.8 vCPU-minutes."]}}